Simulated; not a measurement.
{"formula": "Cs2HgBe2I6", "space_group": "P-1", "property": "Bader charges", "method": {"name": "r²SCAN+rVV10, with Bader's analysis of the density", "program": "our DFT code", "known_error": "In our tests on over 100 crystals, our DFT code's and VASP's mean charges of an element differed by 0.01 e in the median, and by about 0.3 e at most, in perchlorates, where our DFT code's match a calculation with all the electrons."}, "notes": ["A Bader charge is not an oxidation state: in a salt it's usually smaller, and in an alloy it also counts how the atoms share the space.", "Our own script averages the atoms' charges, and gives any maximum of the density on a bond between two like atoms of a non-metal or metalloid to those atoms.", "The values leave out spin–orbit coupling.", "The remaining notes are on the crystal's structure and ground state.", "The gap of a halide in r²SCAN+rVV10 is typically 25 to 35% too narrow, by our tests.", "With spin–orbit coupling a gap in r²SCAN+rVV10 is usually too narrow, so it needn't be nearer the real one than the gap without."], "caution": "The crystal's structure or ground state is in some doubt; see the notes after the results.", "values": {"mean_charges_e": {"Cs": 0.83, "Hg": -0.04, "Be": 1.62, "I": -0.81}, "mean_basin_volumes_Å3": {"Cs": 40.3, "Hg": 43.6, "Be": 2.7, "I": 52.4}}, "structure": {"cell": {"a": 6.644, "b": 7.686, "c": 10.106, "alpha": 115.58, "beta": 79.61, "gamma": 90.41}, "sites": [["Cs", "2i", 0.209, 0.2345, 0.7487], ["Hg", "1a", 0, 0, 0], ["Be", "2i", 0.1672, 0.3585, 0.3542], ["I", "2i", 0.3116, 0.4394, 0.1576], ["I", "2i", 0.2138, 0.6202, 0.5987], ["I", "2i", 0.2803, 0.0471, 0.3212]], "relaxed_in": "r²SCAN+rVV10", "starting_structure": "a calculated one from the Alexandria database"}, "ground_state": {"method": "r²SCAN+rVV10", "program": "our DFT code", "energy_above_hull_meV_per_atom": 61, "magnetic_order": "none"}, "notes_on_the_results": {"notes": ["The basins leave out 3% of the cell, where the density is under 0.001 electrons per bohr³.", "The remaining notes are on the crystal's structure and ground state.", "The crystal's relaxation moved far from the starting structure."]}, "run_times": {"this_property": ["Our DFT code, r²SCAN+rVV10 single point with Bader charges (11 atoms, 96 k-points): 16 s on 16 vCPUs (Intel Xeon)."]}}